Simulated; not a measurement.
{"material": "amorphous Mg₀.₆Y₀.₄O₁.₂ on 4H-SiC", "family": "amorphous insulators on GaN and silicon carbide", "design": {"channel": "4H-SiC", "host": "Mg", "guest": "Y", "share": 0.4, "nitrogen": 0}, "what": "one cell of amorphous Mg₀.₆Y₀.₄O₁.₂", "formula": "Mg30Y20O60", "method": "Quenched from the melt with the learned potential PET-MAD, which also gave the vibrations, and relaxed with its cell in r²SCAN (our DFT code). The gap with vibrations is from one snapshot, so its difference from the gap at rest is noisy. A gap is at Γ. It passes over one filled level for every 20 anions, and up to as many empty ones that are spread over fewer than ten atoms. The optical permittivity is from r²SCAN in VASP.", "check_against_measurements": {"summary": "Barriers for holes were compared with 18 photoemission values from three groups, mostly of simple oxides on GaN. A change of insulator within one group's values was 0.63 eV off, against 1.03 eV for predicting no change, but among the metal oxides alone it was hardly better than predicting no change. Barriers for electrons failed the same check (1.6 eV off, no better than no change), and oxynitrides, the interface's own dipole and the other properties are unchecked.", "properties": {"barrier for holes": {"bar": "missed, with an error in a change of 0.63 eV, where 0.5 was allowed and predicting no change gives 1.03", "least_change_taken_as_resolved": "0.65 eV"}}, "failed": {"barrier for electrons": "an error in a change of 1.63 eV, against a bar of 0.50 and 1.60 for predicting no change"}}, "known_limit": "Against 12 measured cases on GaN and SiC, ten of this method's conduction edges were within about 0.8 eV, as often high as low. MgO's was about 3 eV too low, and that of an oxide of Al and Ti 1.5 eV too high. So a change in the barrier for electrons between insulators was no better than predicting none.", "caveats": ["By our own rule, a cell is partly crystallised if its cations' strongest Bragg peak is over half a perfect crystal's. Glassy ones have 0.15 to 0.4 of it, and some lie between.", "The hybrid's gaps of these glasses can miss those of real films by about 2 eV either way. Silica's is 9.9 eV against a measured 8.9 (Afanas'ev and Stesmans, 2000), and MgO's barriers on GaN are 2.3 eV for holes and 0.1 for electrons, against a measured 1.2 and 2.8 (Supardan and colleagues, 2019)."], "quench_ps": 13.8, "partly_crystallised": false, "density_g_cm3": 3.982, "optical_permittivity_zz": 3.386, "gap_ev": {"r2scan": 3.934, "hse06": 4.879, "dielectric_dependent_pbe0": 6.023, "dielectric_dependent_pbe0_with_vibrations": 5.878}, "cations": {"Mg": {"anions_around": 4.4, "median_bond_angstrom": 2.011}, "Y": {"anions_around": 6.2, "median_bond_angstrom": 2.285}}, "largest_force_left_ev_angstrom": 0.037, "structure_from_learned_potential": {"lattice_angstrom": [[11.305, 0.0, 0.0], [0.0, 11.305, 0.0], [0.0, 0.0, 11.305]], "sites_fractional": [["Mg", 0.365, 0.4952, 0.6323], ["O", 0.4666, 0.5919, 0.7548], ["Y", 0.3845, 0.0469, 0.1713], ["Mg", 0.3313, 0.1937, 0.8262], ["O", 0.6932, 0.5118, 0.0722], ["O", 0.7232, 0.6187, 0.8142], ["O", 0.623, 0.7356, 0.4688], ["Y", 0.2929, 0.5681, 0.3395], ["Y", 0.1015, 0.4163, 0.5186], ["O", 0.4962, 0.3655, 0.0097], ["Y", 0.6614, 0.9681, 0.2091], ["O", 0.2575, 0.7658, 0.3595], ["O", 0.1874, 0.0855, 0.5632], ["O", 0.9262, 0.3999, 0.8686], ["Y", 0.1901, 0.9504, 0.7036], ["Mg", 0.2171, 0.8926, 0.9545], ["Y", 0.9225, 0.8022, 0.6851], ["O", 0.1806, 0.5699, 0.9153], ["Mg", 0.5315, 0.0978, 0.4372], ["Mg", 0.9658, 0.9818, 0.8771], ["O", 0.4005, 0.1402, 0.9912], ["Mg", 0.1529, 0.6623, 0.7429], ["Mg", 0.38, 0.3128, 0.3195], ["O", 0.8825, 0.7489, 0.5055], ["Y", 0.5774, 0.5083, 0.9037], ["O", 0.4825, 0.8885, 0.2502], ["O", 0.9953, 0.2133, 0.076], ["O", 0.9665, 0.6158, 0.747], ["O", 0.1298, 0.0298, 0.9008], ["Mg", 0.2918, 0.5475, 0.0498], ["Mg", 0.0318, 0.1442, 0.6215], ["O", 0.6665, 0.7891, 0.098], ["O", 0.1043, 0.828, 0.058], ["O", 0.4449, 0.6238, 0.0089], ["Mg", 0.2409, 0.8063, 0.1835], ["Mg", 0.2979, 0.2324, 0.5592], ["O", 0.7979, 0.2492, 0.3391], ["Y", 0.1727, 0.099, 0.3685], ["O", 0.4197, 0.6031, 0.4984], ["O", 0.7349, 0.2514, 0.0814], ["O", 0.2477, 0.7926, 0.8171], ["Mg", 0.7698, 0.2818, 0.5044], ["Mg", 0.4957, 0.9761, 0.6965], ["O", 0.1095, 0.7896, 0.6183], ["O", 0.3344, 0.4331, 0.1811], ["Mg", 0.4494, 0.9786, 0.9236], ["Mg", 0.8354, 0.587, 0.483], ["Mg", 0.0378, 0.5881, 0.2347], ["Y", 0.7062, 0.8886, 0.9285], ["O", 0.1964, 0.5156, 0.6657], ["Mg", 0.8953, 0.3883, 0.3419], ["O", 0.9836, 0.4299, 0.2018], ["O", 0.3521, 0.0258, 0.7794], ["Mg", 0.4, 0.7198, 0.8631], ["Mg", 0.7424, 0.8544, 0.4848], ["Mg", 0.5553, 0.2645, 0.6892], ["O", 0.093, 0.5767, 0.3998], ["Mg", 0.8498, 0.1315, 0.043], ["O", 0.0094, 0.9807, 0.3748], ["O", 0.7329, 0.8826, 0.6638], ["O", 0.0616, 0.2629, 0.3762], ["O", 0.2254, 0.2932, 0.9274], ["O", 0.9857, 0.991, 0.705], ["O", 0.5447, 0.384, 0.3003], ["O", 0.8872, 0.8236, 0.8821], ["O", 0.8739, 0.1591, 0.5634], ["O", 0.8371, 0.9797, 0.1155], ["O", 0.7349, 0.9891, 0.3857], ["O", 0.4849, 0.6318, 0.2592], ["O", 0.6916, 0.5367, 0.5817], ["O", 0.9269, 0.6053, 0.0471], ["Y", 0.7605, 0.074, 0.6909], ["Mg", 0.4933, 0.7543, 0.1253], ["O", 0.2891, 0.3927, 0.4538], ["Y", 0.5976, 0.2035, 0.9536], ["Y", 0.6075, 0.696, 0.6689], ["Y", 0.8164, 0.4623, 0.7208], ["O", 0.3883, 0.3017, 0.6921], ["O", 0.3628, 0.1604, 0.4044], ["Y", 0.5875, 0.5436, 0.4084], ["Y", 0.9985, 0.9166, 0.188], ["O", 0.6285, 0.2, 0.5516], ["O", 0.5941, 0.0141, 0.0223], ["O", 0.4824, 0.9519, 0.5308], ["O", 0.9549, 0.7424, 0.2563], ["O", 0.7789, 0.5382, 0.3293], ["O", 0.8927, 0.4221, 0.5258], ["O", 0.1916, 0.6328, 0.1629], ["Mg", 0.8726, 0.0953, 0.3973], ["Mg", 0.0873, 0.6665, 0.0195], ["O", 0.6609, 0.3544, 0.8], ["O", 0.2396, 0.2053, 0.1748], ["Y", 0.1175, 0.4098, 0.8189], ["O", 0.5314, 0.8433, 0.8217], ["Mg", 0.6569, 0.2636, 0.243], ["O", 0.551, 0.1266, 0.2538], ["Mg", 0.1456, 0.162, 0.0103], ["Mg", 0.3429, 0.2981, 0.0596], ["Y", 0.4449, 0.8028, 0.4176], ["Mg", 0.5128, 0.4814, 0.1534], ["O", 0.8126, 0.0687, 0.8823], ["O", 0.3639, 0.8739, 0.0449], ["O", 0.1088, 0.2894, 0.665], ["O", 0.2044, 0.9731, 0.2216], ["Mg", 0.8747, 0.6513, 0.8916], ["Y", 0.867, 0.3991, 0.0481], ["O", 0.5828, 0.1089, 0.7767], ["Y", 0.7833, 0.6547, 0.1723], ["Mg", 0.0861, 0.2926, 0.2056], ["Y", 0.0687, 0.7747, 0.4312]]}, "structure_after_r2scan": {"lattice_angstrom": [[11.257, -0.073, -0.013], [-0.073, 11.303, -0.125], [-0.013, -0.125, 11.366]], "sites_fractional": [["Mg", 0.3627, 0.4987, 0.6291], ["O", 0.464, 0.5919, 0.7542], ["Y", 0.3875, 0.0436, 0.1675], ["Mg", 0.3372, 0.196, 0.8273], ["O", 0.6915, 0.5118, 0.0707], ["O", 0.7198, 0.6237, 0.8163], ["O", 0.6244, 0.7334, 0.4682], ["Y", 0.2926, 0.5681, 0.3385], ["Y", 0.1017, 0.417, 0.5164], ["O", 0.4967, 0.3645, 0.0061], ["Y", 0.6622, 0.9677, 0.2098], ["O", 0.2584, 0.7661, 0.3583], ["O", 0.1862, 0.0766, 0.5603], ["O", 0.9309, 0.3968, 0.863], ["Y", 0.1882, 0.9523, 0.7071], ["Mg", 0.2118, 0.8864, 0.9563], ["Y", 0.9205, 0.8056, 0.6865], ["O", 0.1827, 0.5654, 0.9153], ["Mg", 0.5269, 0.1022, 0.4396], ["Mg", 0.962, 0.9907, 0.8786], ["O", 0.4008, 0.1394, 0.9906], ["Mg", 0.1474, 0.6628, 0.7421], ["Mg", 0.3758, 0.3111, 0.3193], ["O", 0.8829, 0.7475, 0.5075], ["Y", 0.5744, 0.5089, 0.9016], ["O", 0.482, 0.8859, 0.2472], ["O", 0.0004, 0.2131, 0.0746], ["O", 0.9629, 0.6227, 0.7522], ["O", 0.1297, 0.0249, 0.9046], ["Mg", 0.2928, 0.5446, 0.0496], ["Mg", 0.0334, 0.1414, 0.6165], ["O", 0.6685, 0.7884, 0.0957], ["O", 0.1033, 0.8198, 0.0605], ["O", 0.4437, 0.624, 0.0072], ["Mg", 0.2409, 0.804, 0.1837], ["Mg", 0.2917, 0.2323, 0.5656], ["O", 0.7976, 0.2461, 0.3408], ["Y", 0.1752, 0.0978, 0.3672], ["O", 0.4205, 0.607, 0.4989], ["O", 0.7363, 0.255, 0.0851], ["O", 0.2457, 0.7921, 0.8159], ["Mg", 0.7717, 0.2814, 0.5055], ["Mg", 0.496, 0.9781, 0.6941], ["O", 0.1065, 0.7917, 0.6196], ["O", 0.3346, 0.4337, 0.1799], ["Mg", 0.4458, 0.9776, 0.9205], ["Mg", 0.8347, 0.5853, 0.4835], ["Mg", 0.0366, 0.5882, 0.237], ["Y", 0.7026, 0.8903, 0.929], ["O", 0.1935, 0.5165, 0.6653], ["Mg", 0.8947, 0.3869, 0.3396], ["O", 0.9831, 0.4289, 0.2002], ["O", 0.3524, 0.0288, 0.7758], ["Mg", 0.3965, 0.7193, 0.8636], ["Mg", 0.7441, 0.853, 0.4853], ["Mg", 0.5569, 0.2668, 0.6901], ["O", 0.0928, 0.5769, 0.4001], ["Mg", 0.8508, 0.134, 0.05], ["O", 0.0105, 0.9798, 0.374], ["O", 0.7324, 0.8854, 0.6636], ["O", 0.0631, 0.2624, 0.3746], ["O", 0.2269, 0.2911, 0.9277], ["O", 0.982, 0.997, 0.708], ["O", 0.5421, 0.3819, 0.2988], ["O", 0.885, 0.8319, 0.8829], ["O", 0.8742, 0.1592, 0.5631], ["O", 0.8387, 0.9822, 0.1176], ["O", 0.74, 0.9816, 0.3823], ["O", 0.4902, 0.6308, 0.2587], ["O", 0.6907, 0.5363, 0.5823], ["O", 0.9227, 0.6042, 0.046], ["Y", 0.763, 0.0767, 0.6939], ["Mg", 0.4948, 0.7517, 0.1243], ["O", 0.2891, 0.3979, 0.4527], ["Y", 0.6016, 0.2031, 0.9538], ["Y", 0.6038, 0.6956, 0.668], ["Y", 0.817, 0.4684, 0.7226], ["O", 0.3896, 0.3037, 0.6945], ["O", 0.3612, 0.1643, 0.4104], ["Y", 0.5866, 0.5419, 0.4088], ["Y", 0.9983, 0.9135, 0.1881], ["O", 0.6284, 0.2025, 0.552], ["O", 0.5909, 0.0149, 0.0238], ["O", 0.4852, 0.9531, 0.5282], ["O", 0.9533, 0.741, 0.2585], ["O", 0.7782, 0.5344, 0.3295], ["O", 0.894, 0.4231, 0.5269], ["O", 0.1911, 0.6287, 0.1633], ["Mg", 0.8732, 0.0937, 0.3969], ["Mg", 0.0871, 0.6579, 0.0206], ["O", 0.6649, 0.3575, 0.8005], ["O", 0.245, 0.2058, 0.1777], ["Y", 0.1229, 0.4047, 0.8158], ["O", 0.5287, 0.8447, 0.8186], ["Mg", 0.6568, 0.263, 0.2452], ["O", 0.5514, 0.1243, 0.2572], ["Mg", 0.1505, 0.1596, 0.0116], ["Mg", 0.3449, 0.2975, 0.0602], ["Y", 0.4488, 0.8021, 0.4146], ["Mg", 0.5152, 0.4788, 0.153], ["O", 0.8079, 0.0748, 0.8875], ["O", 0.3628, 0.8722, 0.0408], ["O", 0.1214, 0.2849, 0.6563], ["O", 0.2057, 0.9719, 0.2195], ["Mg", 0.871, 0.6619, 0.8956], ["Y", 0.8684, 0.4016, 0.0426], ["O", 0.5834, 0.112, 0.7757], ["Y", 0.7793, 0.653, 0.1752], ["Mg", 0.0889, 0.2935, 0.2059], ["Y", 0.0687, 0.7773, 0.4327]]}, "run_times": ["r²SCAN and HSE06 on the channel's crystal in our DFT code (8 atoms): 8 s on 16 vCPUs (Intel Xeon).", "melt, quench and vibrations of the glass with PET-MAD, 6 runs (110 atoms): 3,032 to 3,095 s each on 4 vCPUs (AMD EPYC).", "r²SCAN relaxation of the glass in our DFT code, 6 runs (110 atoms): 83 to 278 s each on 16 vCPUs (AMD EPYC, Intel Xeon).", "levels of the glass in our DFT code, once with HSE06 and twice with dielectric-dependent PBE0, 6 runs (110 atoms): 227 to 669 s each on 16 vCPUs (AMD EPYC, Intel Xeon).", "melt and quench of the insulator on the channel with PET-MAD, 10 runs (290 atoms): 727 to 2,215 s each on 16 vCPUs (AMD EPYC, Intel Xeon).", "r²SCAN relaxation of the stack in our DFT code, 10 runs (386 atoms): 258 to 1,148 s each on 16 vCPUs (AMD EPYC, Intel Xeon)."]}